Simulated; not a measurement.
{"formula": "Mn2FeAuN", "space_group": "P4/mmm", "property": "magnetic ground state among collinear orders", "method": {"name": "r²SCAN", "program": "dft", "known_error": "On metals of V to Ni other than oxides and halides in our tests, it told rightly whether a magnet has a net moment or is an antiferromagnet in 82 of 96, made strong magnets' net moments 14% too large on average, and gave moments to 13 of 22 that have no magnetic order. Its competing phases and elements may have used any of our builds. Put on one zero, their energies agreed within 0.13 meV per atom in nine of ten, but about one magnetic run in fifty ended in another state."}, "notes": ["The moments are spins alone, and a site's is that within a sphere whose radius is about 0.4 of its atom's shortest bond.", "The values with spin–orbit coupling rest on a further run, with no atom moved and the spins started along c. All the others leave it out.", "Moments that are too large can reverse the polarisation's sign, as they do in iron.", "In our tests r²SCAN made most magnetic metals' net moments too large, a few by over half. A weak moment can be several times too large, and even a large one may not be real.", "r²SCAN's large moments on Mn made several metals' volumes over 5% too large in our tests.", "r²SCAN puts the magnetic metals Cr, Fe and Co too low in energy beside many of their compounds, so this crystal's energy above the hull may be too high."], "caution": "Some of these results are doubtful; see the notes after them.", "structure": {"cell": {"a": 4.058, "c": 3.793}, "sites": [["Mn", "2e", 0, 0.5, 0.5], ["Fe", "1a", 0, 0, 0], ["Au", "1c", 0.5, 0.5, 0], ["N", "1b", 0, 0, 0.5]], "relaxed_in": "r²SCAN", "starting_structure": "a calculated one from the Alexandria database"}, "values": {"magnetic_order": "ferromagnetic", "kind_of_order_is_decided_in_this_method": true, "net_moment_μB_per_formula_unit": 9.82, "magnetisation_T": 1.83, "site_moments_μB": {"Mn": 3.28, "Fe": 2.43, "Au": 0.09, "N": -0.04}, "spin_polarisation_at_fermi_level_percent": -27, "with_spin_orbit": {"sizes_of_spin_moments_μB": {"Mn": 3.29, "Fe": 2.44}, "net_spin_moment_μB_per_formula_unit": 9.86}, "without_it_on_the_same_k_points": {"sizes_of_spin_moments_μB": {"Mn": 3.29, "Fe": 2.44}, "net_spin_moment_μB_per_formula_unit": 9.86}, "list_of_orders": [{"order": "parallel spins", "energy_meV_per_magnetic_atom": 0}, {"order": "spins opposed in 1/4 of the Fe–Mn pairs at 2.78 Å, half of the Fe–Fe pairs at 3.79 Å and half of the bridged Mn–Mn pairs at 4.06 Å", "energy_meV_per_magnetic_atom": 19.0}, {"order": "spins opposed in 1/4 of the Fe–Mn pairs at 2.78 Å, none of the Fe–Fe pairs at 3.79 Å and half of the bridged Mn–Mn pairs at 4.06 Å", "energy_meV_per_magnetic_atom": 43}, {"order": "Fe opposed to Mn (spins opposed in all of the Fe–Mn pairs at 2.78 Å, none of the Fe–Fe pairs at 3.79 Å and none of the bridged Mn–Mn pairs at 4.06 Å)", "energy_meV_per_magnetic_atom": 56}, {"order": "spins opposed in half of the Fe–Mn pairs at 2.78 Å, all of the Fe–Fe pairs at 3.79 Å and all of the bridged Mn–Mn pairs at 4.06 Å", "energy_meV_per_magnetic_atom": 91}]}, "ground_state": {"method": "r²SCAN", "program": "dft", "energy_above_hull_meV_per_atom": 27}, "notes_on_the_results": {"notes": ["By their coarse meshes of k-points, the list's energies can be several meV off.", "The polarisation is averaged over about 0.1 eV, and is negative since it favours the minority spin.", "The pairs that N bridges at over 140° are Fe–N–Fe at 3.79 Å (180°); and Mn–N–Mn at 4.06 Å (180°).", "This is the lowest state found from ten collinear starts. The list's distances and energies, per Mn or Fe atom, are from rougher runs with fewer k-points, on the structure relaxed from parallel spins. With the two compared states relaxed and with the full k-points, the best other state of short period (spins opposed in half of the Fe–Mn pairs at 2.78 Å, none of Fe–Fe at 3.79 Å and none of bridged Mn–Mn at 4.06 Å) lies 17.1 meV per Mn or Fe atom higher. An order that turns over less often, as with two layers up and two down, or unevenly, as with one spin in four, lies closer to parallel spins, at +12.4 meV per Mn or Fe atom with the full k-points, but isn't counted as the best other state. The list leaves out further states, from +50 up.", "The best other state, which lay at +50 meV per Mn or Fe atom in the rougher runs, has relaxed into a structure that differs from the ground state's by a strain of up to 4.7%. A start with parallel spins that is relaxed from there reaches no clearly lower form."]}}